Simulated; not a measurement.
{"formula": "C17H23NO4", "space_group": "P1", "property": "band gap under pressure", "method": {"name": "r²SCAN+rVV10, from cells of slightly less and more volume with the shape and atoms relaxed, at 0 K", "program": "dft", "known_error": "In our tests of r²SCAN on nine mostly stiff crystals without moments, the gap's dE/d ln V was on average 1.0 eV from the measured one and its dE/dP 7 meV per GPa, though a soft crystal's error per GPa can be many times that."}, "notes": ["Its molecules, chains or layers are only weakly bound to one another, so the modulus, and any slope per GPa, is rough.", "The remaining notes are on the crystal's structure and ground state.", "In a crystal of molecules, the gap in r²SCAN+rVV10 was typically 35 to 45% narrower than by G₀W₀ in our tests."], "structure": {"cell": {"a": 5.377, "b": 5.881, "c": 12.021, "alpha": 95.64, "beta": 92.76, "gamma": 108.74}, "sites": [["C", "1a", 0, 0, 0], ["C", "1a", -0.0053, 0.7112, 0.8389], ["C", "1a", 0.0234, 0.8265, 0.0817], ["C", "1a", 0.0419, 0.5415, 0.9185], ["C", "1a", 0.1045, 0.9471, 0.6846], ["C", "1a", 0.1767, 0.6692, 0.0325], ["C", "1a", 0.1958, 0.1434, 0.5162], ["C", "1a", 0.2292, 0.844, 0.7754], ["C", "1a", 0.3296, 0.3598, 0.3494], ["C", "1a", 0.342, 0.1753, 0.4121], ["C", "1a", 0.482, 0.4133, 0.2594], ["C", "1a", 0.5015, 0.0391, 0.3795], ["C", "1a", 0.646, 0.2807, 0.2291], ["C", "1a", 0.6527, 0.0915, 0.2886], ["C", "1a", 0.8038, 0.5694, 0.7369], ["C", "1a", 0.8316, 0.7495, 0.6503], ["C", "1a", 0.8669, 0.6507, 0.5324], ["H", "1a", -0.0169, 0.1005, 0.494], ["H", "1a", 0.0902, 0.1224, 0.7164], ["H", "1a", 0.1208, 0.93, 0.1616], ["H", "1a", 0.1553, 0.438, 0.8774], ["H", "1a", 0.1948, 0.1268, 0.9896], ["H", "1a", 0.1857, 0.5349, 0.0878], ["H", "1a", 0.2079, 0.4685, 0.3743], ["H", "1a", 0.2599, 0.3166, 0.5702], ["H", "1a", 0.2989, 0.7045, 0.7342], ["H", "1a", 0.3801, 0.7815, 0.0243], ["H", "1a", 0.477, 0.5631, 0.2147], ["H", "1a", 0.5091, 0.8936, 0.4265], ["H", "1a", 0.5217, 0.312, 0.79], ["H", "1a", 0.5869, 0.9554, 0.8522], ["H", "1a", 0.6691, 0.823, 0.6511], ["H", "1a", 0.7688, 0.3263, 0.1603], ["H", "1a", 0.7801, -0.013, 0.2661], ["H", "1a", 0.7706, 0.7173, 0.4669], ["H", "1a", 0.8004, 0.4537, 0.5173], ["H", "1a", 0.8253, 0.7124, 0.0971], ["H", "1a", 0.881, 0.426, 0.704], ["H", "1a", 0.8485, 0.4138, 0.9313], ["H", "1a", 0.8737, 0.1026, 0.0288], ["O", "1a", 0.1481, 0.7299, 0.5249], ["O", "1a", 0.446, 0.0241, 0.839], ["O", "1a", 0.5411, 0.4661, 0.7608], ["O", "1a", 0.8753, 0.8758, 0.8924], ["N", "1a", 0.2525, 0.971, 0.5848]], "relaxed_in": "r²SCAN+rVV10", "starting_structure": "a measured one from the Crystallography Open Database"}, "values": {"gap_slope_with_pressure_meV_per_GPa": -72.4, "gap_slope_with_log_volume_eV": 1.05, "least_direct_gap_slope_with_log_volume_eV": 1.08, "hydrostatic_bulk_modulus_GPa": 14.5}, "ground_state": {"method": "r²SCAN+rVV10", "program": "dft", "energy_above_hull_meV_per_atom": 204, "band_gap_eV": 4.14, "magnetic_order": "none"}, "notes_on_the_results": {"notes": ["With 2% less and more volume (steps of 0.02 in ln V), and the shape and atoms relaxed, the pressure changes by +0.32 and −0.26 GPa, which is a bulk modulus of 14.5 GPa. Each 1% of volume changes a by 0.24%, b by 0.33% and c by 0.42%, and the angles too.", "The r²SCAN+rVV10 gap changes by −21 meV when squeezed and by +21 meV when stretched, so dE/d ln V is 1.05 eV and dE/dP is −72.4 meV per GPa.", "The least direct gap changes by −22 meV when squeezed and by +21 meV when stretched, so its dE/d ln V is 1.08 eV and its dE/dP is −74.3 meV per GPa.", "The remaining notes are on the crystal's structure and ground state.", "Its volume ends 8% smaller than in the measured structure from which it began. The calculation leaves out thermal and zero-point expansion."]}, "run_times": {"this_property": ["r²SCAN+rVV10 relaxation in a fixed cell, 11 runs (45 atoms, 120 k-points): from 40 s (1 step) to 3.5 min (9 steps) on 16 vCPUs (Intel Xeon), summing to 21 min.", "r²SCAN+rVV10 single point with band energies, 3 runs (45 atoms, 32 k-points, bands at 56 k-points): 18 to 32 s each on 16 vCPUs (Intel Xeon), summing to 81 s.", "Together these used 6.0 vCPU-hours."]}}